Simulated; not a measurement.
{"formula": "Mg3W2Al18", "space_group": "Fd-3m", "property": "surface energy and work function", "of": {"face": "(1 0 0)", "terminations": ["2 Al, with 4 Al (out of MgAl4) at 0.75 Å and 2 Al at 1.50 Å beneath it as cut", "Mg (out of MgAl4), with 4 Al at 0.96 Å beneath it as cut"]}, "method": {"name": "r²SCAN on a slab", "program": "dft", "known_error": "In our r²SCAN tests, work functions were 0.2 eV too low on average and up to 0.7 (37 faces of 16 crystals), and five elements' mean surface energies within 21% of measurement; compounds' are untested."}, "notes": ["The surface stress is rough: in our test on one face of a metal, it went from 0.8 to 1.9 N/m with the mesh and the thickness.", "The cut isn't flat, but goes round some atoms.", "The cut breaks 24.5 Al–Al (2.69 to 2.97 Å), 18.8 Mg–Al (3.11 to 3.20 Å), 5.6 W–Al (2.59 to 2.84 Å) and 1.9 Mg–Mg (3.16 Å) bonds per nm², for the two new faces together.", "The slab's two sides differ, so its energy and stress are their means, and any pair of numbers is in the order of the terminations.", "The slab is bare and stoichiometric. A learned potential (PET-OMat) chose its cut and starting positions, from which r²SCAN relaxed it, with its middle held. A reconstruction may have been missed, and no other thickness was tried.", "The values leave out spin–orbit coupling."], "structure": {"origin_choice": 2, "cell": {"a": 14.577}, "sites": [["Mg", "8a", 0.125, 0.125, 0.125], ["Mg", "16c", 0, 0, 0], ["W", "16d", 0.5, 0.5, 0.5], ["Al", "48f", 0.4829, 0.125, 0.125], ["Al", "96g", 0.0588, 0.0588, 0.3235]], "relaxed_in": "r²SCAN", "starting_structure": "a calculated one from the Materials Project", "slab": {"atoms": 92, "thickness_A": 14.6, "surface_cell": {"a": 10.31, "b": 10.31, "gamma": 90.0}}}, "values": {"mean_surface_energy_J_per_m2": 1.18, "work_function_eV": [4.59, 4.2], "mean_tensile_surface_stress_averaged_over_directions_N_per_m": 2.4, "outer_atoms_move_out_from_slab_middle_A": [{"Al": 0.01}, {"Mg": -0.27}]}, "ground_state": {"method": "r²SCAN", "program": "dft", "energy_above_hull_meV_per_atom": 0, "magnetic_order": "none"}, "notes_on_the_results": {"notes": ["Another cut of this face gives 1.21 J/m², as the mean of its two sides."]}, "run_times": {"this_property": ["The learned potential PET-OMat, first guess at the structure, which DFT may not use (46 atoms): 11 s on 4 vCPUs (Intel Xeon).", "The learned potential PET-OMat, screening and relaxations of candidate slabs, 4 runs: from 67 s (at most 112 atoms, 1 face) to 4.3 min (at most 200 atoms, 4 faces) on 16 vCPUs (AMD EPYC), summing to 9.1 min.", "r²SCAN relaxation in a fixed cell, 7 runs (92 atoms, cell with vacuum): from 34 s (16 k-points, 6 steps) to 1.8 min (12 k-points, 7 steps) on 16 vCPUs (AMD EPYC), summing to 8.8 min.", "r²SCAN single point, 10 runs: from 51 s (46 atoms, 288 k-points) to 2.3 min (92 atoms, 24 k-points, cell with vacuum) on 16 vCPUs (AMD EPYC), summing to 14 min.", "Together these used 8.6 vCPU-hours.", "These runs were for 7 cuts of its faces together."]}}